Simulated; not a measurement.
{"material": "amorphous SiO₂/largely crystalline HfO₂ with an oxide layer of 50% Ag and 50% Sn", "family": "dipole layers between amorphous silica and largely crystalline hafnia", "design": {"dopant": "Ag", "codopant": "Sn", "share": 50}, "added_cations_1e14_per_cm2": {"Ag": 3.63, "Sn": 3.63}, "method": "Learned potentials made this structure. NEP89 quenched the two films, and PET-MAD relaxed them, and then, with every mass set to 25 u, melted the middle of the stack at 5000 K, held it at 3200 K for 4.5 ps, cooled it to 1400 K in 9 ps and then to 100 K, and relaxed it. r²SCAN at 500 eV (PAW, Γ point, dipole correction) then relaxed it for up to 12 steps, towards 0.12 eV/Å. Atoms tagged 0 stayed where the potentials put them, and those tagged 2 moved as one body. The undoped stacks' and crystalline oxides' values were calculated beforehand in the DFT code, with the same PAW files. A threshold shift is the vacuum step of a blank, which is the same stack with a layer of HfO₂, less this stack's.", "check_against_measurements": "This method missed its check: for six elements, differences between mean shifts were 0.32 V off, where 0.25 was allowed and predicting no change gives 0.44. That supports a large change's direction, and not its size. The other quantities are unchecked. No measured shift was compared for Ag. No measured shift was compared for Sn.", "limits": "There is no silicon channel, gate metal or fixed charge, and the layer was put at the interface by hand. The potentials have no explicit long-range electrostatics. PET-MAD's energies favour large dipoles more than r²SCAN's do, so it probably exaggerates differences between layers. The slab's free faces can set its gap. The melt's height is fixed by an assumed volume for each oxide, which the added thickness mostly repeats.", "note": "This is one small glass. Its step scatters from glass to glass by 0.6 to 1.2 V, depending on the layer, so only the mean of many is a prediction. A state's shares are as the DFT code divides it among the atoms, and another division would give other shares.", "zero_of_the_shifts": "The blank only adds HfO₂ to HfO₂, which should shift nothing, yet its vacuum step lies 0.26 ± 0.05 V from that of the stack with no layer, for an unknown cause. So the zero of these shifts is unsure by about that much, and those from the blank were mostly more negative than the measured ones.", "threshold_shift_of_all_cells_V": {"mean": -0.548, "standard_error": 0.089, "cells": 108, "mean_from_the_stack_with_no_layer": -0.274}, "left_out_of_the_mean_because": "the gap was under 0.2 eV", "r2SCAN": {"vacuum_step_hafnia_less_silica_eV": -0.877, "slab_gap_eV": 0.029, "highest_filled_state_shares": {"O": 0.52, "Si": 0.01, "Hf": 0.02, "Ag": 0.41, "Sn": 0.04}, "lowest_empty_state_shares": {"O": 0.58, "Si": 0.03, "Hf": 0.0, "Ag": 0.38, "Sn": 0.01}, "threshold_shift_V": -0.624, "largest_force_left_eV_per_angstrom": 0.069, "dopants": {"Ag": {"effective_coordination_number": 3.22, "oxygen_bond_angstrom": 2.285, "share_of_its_oxygens_on_Si": 0.42, "share_of_its_oxygens_on_Hf": 0.67}, "Sn": {"effective_coordination_number": 4.46, "oxygen_bond_angstrom": 2.063, "share_of_its_oxygens_on_Si": 0.41, "share_of_its_oxygens_on_Hf": 0.65}}, "Si_O_Si_bridges": 40, "oxygens_on_one_Si": 16, "O_O_bonds": 0}, "structure_from_the_learned_potentials": {"cell_angstrom": [10.5, 10.5, 29.0], "elements": "O Si O O O O Si O O O Si O O O Si O O Si O Si O Si O O O Si O Si Si O Si Si O O O O Si O O O O O Si O O O O O Si Si Si Si O O O O O O O O Si O O Si Si Si O O Si O Si O O Hf O Hf Hf Hf Hf O Hf O Hf Hf O O Hf O Hf O Hf O Hf O O Hf O O O Hf O Hf O O O O O O O O O O Hf O O O O O O O O O O O Hf Hf Hf O Hf O O Hf O O O O Hf O Hf O Hf O O O O O O O Ag Sn O Ag Ag Ag Sn O O Sn O O Sn O", "tags": "010100001001101001000101011101000010001111011110110101011011111010010011112211221221121212112222111112212221122121222111122212211112121112222121111111111111111111", "positions_angstrom": [[2.121, 7.28, 5.25], [7.484, 0.352, 11.07], [10.264, 1.556, 7.985], [5.396, 4.174, 13.428], [2.691, 8.242, 7.739], [8.355, 8.876, 6.804], [4.831, 10.38, 6.133], [0.05, 10.174, 6.024], [7.222, 2.034, 15.563], [6.27, 8.581, 8.372], [0.687, 0.964, 6.761], [5.867, 0.116, 10.979], [1.444, 2.862, 10.027], [10.127, 7.461, 5.621], [9.245, 10.026, 13.4], [0.096, 8.623, 8.037], [5.405, 4.219, 6.4], [6.069, 5.001, 9.895], [1.073, 3.748, 7.59], [0.381, 2.865, 8.744], [3.674, 9.359, 5.555], [8.303, 3.338, 10.49], [3.021, 3.514, 5.727], [7.639, 5.294, 14.863], [0.8, 4.905, 5.266], [5.518, 9.518, 16.365], [4.596, 8.341, 16.953], [4.473, 3.65, 12.188], [0.868, 6.426, 5.834], [4.672, 2.062, 12.017], [1.425, 3.586, 6.014], [3.498, 0.993, 8.356], [4.831, 1.484, 5.659], [4.603, 10.494, 7.726], [7.992, 1.91, 11.156], [6.742, 6.724, 6.642], [9.913, 8.779, 6.574], [4.023, 2.496, 7.958], [3.474, 0.809, 9.95], [0.882, 5.119, 11.348], [8.232, 10.188, 9.815], [8.44, 4.472, 11.691], [6.857, 8.356, 6.886], [1.451, 7.477, 12.484], [1.385, 7.291, 9.902], [9.565, 3.469, 9.501], [7.108, 6.209, 10.382], [1.055, 6.288, 7.452], [0.716, 6.724, 11.264], [8.214, 6.088, 11.635], [1.317, 7.613, 8.342], [6.057, 4.994, 14.674], [0.813, 2.128, 5.611], [3.51, 10.106, 12.241], [2.126, 0.716, 7.504], [5.342, 4.31, 15.976], [2.859, 3.8, 12.256], [6.137, 9.443, 5.89], [4.96, 4.605, 10.98], [0.065, 9.901, 12.453], [4.364, 0.62, 11.309], [0.461, 2.737, 12.48], [9.566, 6.895, 11.157], [5.452, 5.758, 7.013], [0.332, 1.989, 13.916], [3.242, 7.932, 6.222], [4.287, 6.706, 6.406], [9.505, 1.008, 14.147], [4.372, 2.923, 6.415], [5.309, 5.519, 8.62], [1.431, 3.611, 11.495], [7.562, 6.896, 12.828], [4.388, 9.923, 20.059], [9.092, 2.808, 19.608], [2.541, 3.347, 21.729], [4.292, 4.761, 22.215], [2.396, 0.49, 16.054], [0.327, 0.223, 18.482], [4.291, 10.008, 22.228], [6.046, 5.873, 21.935], [5.936, 3.744, 19.594], [9.54, 3.343, 21.733], [0.791, 4.758, 22.215], [2.539, 5.623, 19.196], [1.25, 7.212, 18.588], [2.541, 0.621, 21.932], [10.275, 7.409, 19.979], [4.29, 8.634, 23.7], [2.843, 8.942, 19.279], [7.787, 3.386, 23.688], [4.913, 6.358, 16.994], [6.408, 10.013, 17.682], [9.542, 2.092, 23.317], [2.54, 8.595, 21.745], [4.288, 3.389, 23.686], [0.792, 10.007, 22.228], [2.224, 9.106, 14.95], [7.84, 4.431, 20.105], [8.996, 1.124, 18.168], [7.444, 7.569, 14.747], [5.463, 6.519, 14.939], [7.793, 4.759, 22.218], [0.791, 6.193, 23.746], [7.511, 9.84, 20.055], [4.292, 0.95, 23.745], [6.038, 3.349, 21.731], [6.039, 8.596, 21.745], [2.453, 0.721, 18.496], [0.467, 1.84, 19.812], [0.792, 0.949, 23.747], [0.794, 3.387, 23.686], [3.321, 2.335, 16.005], [2.542, 7.34, 23.324], [7.364, 1.993, 20.049], [7.797, 6.193, 23.749], [9.541, 0.616, 21.937], [6.043, 0.621, 21.935], [1.94, 9.266, 17.374], [2.291, 3.731, 18.526], [0.484, 0.997, 16.594], [0.722, 5.479, 20.193], [9.543, 5.871, 21.931], [9.539, 8.592, 21.744], [4.291, 6.194, 23.744], [5.994, 0.646, 19.465], [7.79, 10.006, 22.23], [6.042, 2.097, 23.316], [0.938, 9.441, 20.103], [2.59, 2.293, 19.774], [4.537, 2.033, 20.066], [7.923, 10.158, 12.483], [2.542, 2.097, 23.314], [5.9, 5.344, 18.334], [2.54, 5.873, 21.93], [2.932, 5.97, 17.0], [5.894, 2.309, 18.071], [7.85, 8.633, 18.465], [7.792, 0.948, 23.75], [9.543, 7.339, 23.324], [0.792, 8.634, 23.7], [6.043, 7.342, 23.326], [4.157, 4.668, 20.162], [7.787, 8.633, 23.702], [3.782, 7.224, 19.197], [9.748, 8.94, 18.288], [10.414, 3.122, 15.061], [8.45, 7.06, 19.513], [1.654, 1.07, 14.164], [1.802, 3.984, 16.236], [1.864, 9.374, 13.034], [9.231, 3.618, 17.717], [10.095, 5.572, 15.531], [8.212, 5.496, 17.559], [7.69, 8.254, 9.783], [9.061, 2.111, 16.355], [4.572, 0.302, 16.056], [7.348, 7.437, 16.84], [1.432, 7.51, 16.426], [7.003, 3.727, 9.594], [6.32, 9.172, 15.032], [5.316, 2.288, 16.201], [9.044, 8.81, 14.445]]}, "structure_after_r2SCAN": {"cell_angstrom": [10.5, 10.5, 29.0], "elements": "O Si O O O O Si O O O Si O O O Si O O Si O Si O Si O O O Si O Si Si O Si Si O O O O Si O O O O O Si O O O O O Si Si Si Si O O O O O O O O Si O O Si Si Si O O Si O Si O O Hf O Hf Hf Hf Hf O Hf O Hf Hf O O Hf O Hf O Hf O Hf O O Hf O O O Hf O Hf O O O O O O O O O O Hf O O O O O O O O O O O Hf Hf Hf O Hf O O Hf O O O O Hf O Hf O Hf O O O O O O O Ag Sn O Ag Ag Ag Sn O O Sn O O Sn O", "tags": "010100001001101001000101011101000010001111011110110101011011111010010011112211221221121212112222111112212221122121222111122212211112121112222121111111111111111111", "positions_angstrom": [[2.121, 7.28, 5.25], [7.484, 0.26, 10.982], [10.264, 1.556, 7.985], [5.432, 3.997, 13.364], [2.691, 8.242, 7.739], [8.355, 8.876, 6.804], [4.831, 10.38, 6.133], [0.05, 10.174, 6.024], [7.206, 1.816, 15.461], [6.27, 8.581, 8.372], [0.687, 0.964, 6.761], [5.876, 0.014, 10.877], [1.449, 2.8, 9.999], [10.127, 7.461, 5.621], [9.239, 9.87, 13.299], [0.096, 8.623, 8.037], [5.405, 4.219, 6.4], [6.074, 4.929, 9.861], [1.073, 3.748, 7.59], [0.381, 2.865, 8.744], [3.674, 9.359, 5.555], [8.295, 3.263, 10.425], [3.021, 3.514, 5.727], [7.663, 5.111, 14.788], [0.8, 4.905, 5.266], [5.449, 9.294, 16.287], [4.515, 8.115, 16.843], [4.496, 3.516, 12.134], [0.868, 6.426, 5.834], [4.715, 1.933, 11.975], [1.425, 3.586, 6.014], [3.498, 0.993, 8.356], [4.831, 1.484, 5.659], [4.603, 10.494, 7.726], [8.02, 1.802, 11.029], [6.742, 6.724, 6.642], [9.913, 8.779, 6.574], [4.023, 2.496, 7.958], [3.462, 0.774, 9.937], [0.929, 5.04, 11.325], [8.228, 10.07, 9.723], [8.412, 4.354, 11.658], [6.857, 8.356, 6.886], [1.484, 7.378, 12.474], [1.373, 7.262, 9.896], [9.569, 3.488, 9.472], [7.141, 6.127, 10.326], [1.055, 6.288, 7.452], [0.742, 6.644, 11.254], [8.225, 5.969, 11.597], [1.317, 7.613, 8.342], [6.071, 4.801, 14.621], [0.813, 2.128, 5.611], [3.532, 9.968, 12.165], [2.126, 0.716, 7.504], [5.366, 4.085, 15.903], [2.886, 3.666, 12.22], [6.137, 9.443, 5.89], [4.976, 4.496, 10.938], [0.061, 9.74, 12.357], [4.378, 0.507, 11.261], [0.465, 2.642, 12.434], [9.584, 6.777, 11.162], [5.452, 5.758, 7.013], [0.308, 1.842, 13.84], [3.242, 7.932, 6.222], [4.287, 6.706, 6.406], [9.485, 0.849, 14.036], [4.372, 2.923, 6.415], [5.309, 5.519, 8.62], [1.448, 3.523, 11.477], [7.531, 6.751, 12.778], [4.306, 9.65, 19.939], [9.008, 2.529, 19.536], [2.454, 3.064, 21.621], [4.204, 4.478, 22.107], [2.354, 0.298, 16.006], [0.256, -0.041, 18.382], [4.203, 9.725, 22.12], [5.958, 5.59, 21.826], [5.856, 3.479, 19.504], [9.452, 3.06, 21.625], [0.703, 4.476, 22.107], [2.449, 5.328, 19.092], [1.168, 6.937, 18.492], [2.453, 0.338, 21.824], [10.201, 7.117, 19.901], [4.202, 8.351, 23.592], [2.772, 8.662, 19.181], [7.7, 3.103, 23.579], [4.846, 6.134, 16.922], [6.351, 9.75, 17.598], [9.454, 1.809, 23.208], [2.453, 8.312, 21.637], [4.2, 3.106, 23.577], [0.705, 9.724, 22.12], [2.204, 8.962, 14.882], [7.767, 4.156, 19.983], [8.925, 0.872, 18.064], [7.438, 7.392, 14.695], [5.461, 6.311, 14.87], [7.706, 4.476, 22.11], [0.703, 5.91, 23.637], [7.446, 9.567, 19.961], [4.204, 0.667, 23.637], [5.951, 3.066, 21.623], [5.951, 8.313, 21.637], [2.389, 0.484, 18.354], [0.4, 1.565, 19.714], [0.704, 0.666, 23.638], [0.706, 3.104, 23.577], [3.313, 2.13, 15.907], [2.454, 7.057, 23.216], [7.296, 1.713, 19.978], [7.709, 5.91, 23.64], [9.453, 0.333, 21.829], [5.956, 0.338, 21.826], [1.833, 9.026, 17.292], [2.214, 3.456, 18.407], [0.415, 0.779, 16.497], [0.638, 5.186, 20.083], [9.455, 5.588, 21.822], [9.452, 8.309, 21.635], [4.204, 5.911, 23.636], [5.919, 0.381, 19.383], [7.702, 9.723, 22.122], [5.954, 1.814, 23.207], [0.858, 9.169, 19.985], [2.512, 2.028, 19.672], [4.46, 1.764, 19.953], [7.927, 10.03, 12.366], [2.454, 1.814, 23.206], [5.838, 5.098, 18.248], [2.452, 5.59, 21.821], [2.859, 5.727, 16.86], [5.851, 2.055, 17.979], [7.79, 8.383, 18.399], [7.704, 0.665, 23.642], [9.455, 7.056, 23.216], [0.704, 8.351, 23.592], [5.956, 7.059, 23.218], [4.066, 4.388, 20.045], [7.699, 8.35, 23.593], [3.701, 6.933, 19.054], [9.666, 8.691, 18.16], [10.352, 2.939, 14.996], [8.4, 6.766, 19.382], [1.628, 0.913, 14.078], [1.826, 3.79, 16.04], [1.871, 9.292, 12.986], [9.121, 3.382, 17.63], [10.063, 5.35, 15.388], [8.103, 5.224, 17.41], [7.661, 8.174, 9.779], [9.032, 1.867, 16.264], [4.532, 0.087, 15.969], [7.274, 7.161, 16.774], [1.34, 7.268, 16.357], [7.001, 3.66, 9.522], [6.298, 8.959, 14.976], [5.306, 2.061, 16.105], [9.012, 8.665, 14.351]]}, "run_times": ["melt and quench of 2 cells with the learned potential PET-MAD, 64 runs (162 atoms): 2,588 to 4,811 s each on 4 vCPUs (AMD EPYC, Intel Xeon).", "r²SCAN relaxation, 127 runs (162 atoms): 123 to 1,212 s each on 16 vCPUs (AMD EPYC, Intel Xeon).", "HSE06 single point, 3 runs (162 atoms): 427 to 565 s each on 16 vCPUs (AMD EPYC)."]}